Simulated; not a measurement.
{"material": "amorphous Ge₅₀Sb₅Se₂₇Te₁₈", "nominal_atomic_percent": {"Ge": 50.0, "Sb": 5.0, "Se": 27.0, "Te": 18.0}, "how_its_cells_were_made": "A learned potential (a NEP) cooled 6 melts of about 100 atoms (starting temperature 1200 K) at 0.7 K/ps, under 0.3 GPa, and another, PET-MAD, annealed them. VASP, in r²SCAN+rVV10 without spin, then relaxed each glass's atoms and volume at 0 K. The melts were cooled under a load, which was chosen to bring six trial glasses near their measured densities. So fast a quench leaves more disorder than a real glass has, and the composition may really crystallise or unmix.", "cell": "Number 6 of 6. One cell's values scatter about the glass's.", "atoms_in_the_cell": {"Ge": 50, "Sb": 6, "Se": 27, "Te": 18}, "structure": {"method": "A learned potential's quench, last relaxed in r²SCAN+rVV10 by our DFT code.", "cubic_cell_side_angstrom": 14.156, "positions_angstrom": {"Ge": [[13.87, 12.48, 7.16], [7.15, 7.85, 4.42], [12.64, 5.44, 12.33], [4.95, 5.28, 2.44], [7.97, 0.58, 3.67], [0.47, 5.42, 13.83], [12.89, 3.25, 11.25], [10.45, 5.37, 8.83], [10.09, 13.69, 8.08], [4.52, 2.8, 11.25], [2.67, 0.82, 9.14], [1.62, 13.37, 5.64], [13.66, 3.55, 8.91], [11.31, 13.06, 10.13], [5.53, 9.84, 2.15], [10.31, 4.68, 13.2], [1.01, 6.81, 6.19], [7.91, 11.75, 12.84], [8.79, 8.32, 13.01], [9.16, 1.34, 13.54], [13.07, 9.88, 1.66], [10.75, 7.27, 3.46], [4.92, 12.07, 3.23], [5.18, 10.76, 6.81], [1.48, 2.56, 7.88], [3.66, 12.39, 13.91], [7.17, 12.53, 4.42], [9.95, 1.67, 4.54], [13.86, 11.55, 12.1], [8.8, 14.04, 1.46], [0.04, 1.5, 12.54], [2.54, 9.37, 8.7], [2.69, 2.95, 4.84], [6.52, 4.31, 11.35], [9.73, 1.75, 7.01], [9.2, 11.02, 4.33], [2.81, 6.1, 9.45], [10.72, 13.65, 12.56], [12.24, 6.77, 10.14], [13.75, 6.55, 1.74], [8.01, 4.45, 9.15], [2.79, 4.36, 13.64], [7.61, 4.05, 13.68], [2.03, 0.36, 11.51], [11.01, 3.54, 3.0], [4.46, 9.73, 14.0], [2.12, 9.71, 0.94], [6.14, 2.16, 3.35], [8.18, 5.58, 5.35], [0.26, 10.21, 8.0]], "Sb": [[11.84, 13.95, 4.1], [8.03, 12.14, 8.8], [8.1, 8.19, 8.82], [11.34, 12.15, 6.32], [13.26, 9.4, 10.26], [4.42, 7.02, 13.63]], "Se": [[10.99, 2.66, 0.48], [1.99, 8.18, 10.73], [3.18, 7.68, 7.17], [6.86, 9.74, 12.19], [0.14, 9.52, 13.62], [9.24, 5.31, 2.91], [4.74, 10.3, 9.11], [10.44, 12.39, 2.45], [3.9, 0.99, 12.86], [7.6, 2.64, 7.53], [11.05, 10.71, 9.5], [2.3, 3.91, 11.14], [6.97, 12.6, 0.73], [4.9, 1.56, 9.26], [7.21, 9.54, 6.23], [0.85, 8.43, 2.7], [6.64, 6.17, 7.98], [11.71, 7.72, 1.07], [13.85, 8.89, 6.12], [0.65, 1.85, 5.73], [10.21, 11.33, 13.19], [9.24, 6.97, 10.96], [2.84, 13.08, 7.8], [4.88, 7.91, 3.62], [5.94, 4.23, 4.58], [0.02, 5.9, 8.65], [2.15, 12.08, 11.78]], "Te": [[10.29, 2.93, 11.03], [1.8, 12.17, 1.79], [10.23, 7.5, 7.07], [13.65, 13.91, 9.38], [3.91, 0.8, 3.92], [11.7, 3.58, 7.08], [7.08, 6.61, 0.33], [0.69, 2.83, 0.57], [3.27, 10.87, 5.05], [8.21, 9.36, 2.41], [5.48, 2.82, 0.93], [12.95, 5.63, 4.05], [7.3, 13.62, 11.12], [5.26, 6.64, 10.96], [13.02, 13.7, 13.91], [2.31, 4.85, 3.09], [3.35, 4.17, 7.08], [6.22, 13.19, 6.83]]}}, "density": {"method": "The volume that VASP's r²SCAN+rVV10 gave after the learned potential's quench.", "known_error": "It was about 4% under the measured density in 32 chalcogenide glasses and films.", "g_per_cm3": 5.15}, "thermal_conductivity": {"method": "Calculated by the harmonic theory of Allen and Feldman, in r²SCAN+rVV10 without spin, by our plane-wave PAW DFT code. That relaxed the cell's atoms again at its volume, to 0.003 eV/Å, and found its force constants by perturbation theory, at 300 eV and Γ. They were interpolated to 4×4×4 wavevectors. The long-ranged forces of the Born charges are left out in this cell, and the levels there are smeared by 0.05 eV. A mode's diffusivity sums its couplings to the others by the heat flux, and we gave that sum's delta function a Gaussian's standard deviation of 0.39 meV, which is four spacings of the lower half of the modes. The modes have Bose–Einstein statistics, and the structure is frozen at every temperature. Anharmonicity, the long free paths of sound waves, any electrons' heat and a film's interfaces are left out.", "known_error": "It usually reads low, and it failed its check on changes. For about 35 chalcogenide glasses and films at room temperature, it gave a median of about 0.75 of the measured value, and 0.6 to 1.15 for eight in ten. Most bulk selenides read about 0.7, as did Ge₂Sb₂Te₅, the best-measured film, while one laboratory's films and two Te-rich glasses mostly read high. It followed the changes among bulk Ge–Ga–Se glasses, but among like tellurides it did worse than assuming none. Other temperatures are unchecked, and many such glasses soften or crystallise below 600 K.", "at_300_k_w_per_m_k": 0.183, "along_x_y_and_z_at_300_k_w_per_m_k": [0.176, 0.198, 0.176], "by_temperature_w_per_m_k": {"100 K": 0.166, "150 K": 0.176, "200 K": 0.18, "250 K": 0.182, "300 K": 0.183, "400 K": 0.185, "500 K": 0.185, "600 K": 0.185}, "notes_on_the_results": {"cautions": ["Its response to a field was very uneven, or off by over 10% by the program's estimate, so it was run again without the field."]}}, "run_times": ["r²SCAN+rVV10 relaxation, perturbation theory with a field and Allen–Feldman sums in our DFT code (101 atoms): 705 s on 16 vCPUs (AMD EPYC).", "r²SCAN+rVV10 relaxation, perturbation theory and Allen–Feldman sums in our DFT code (101 atoms): 1,820 s on 16 vCPUs (AMD EPYC)."]}